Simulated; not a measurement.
{"molecule": "WCl4", "what": "The cross section and rate for the ionisation of tungsten tetrachloride by electrons, with its polarisability, in the gas", "formula": "Cl4W", "about": "Each species is calculated as one molecule in vacuum, in its lowest form found. Molecules are chosen to fill series, and some have never been made.", "series": ["The ions of MCl4, in the gas", "The ions of WCl3X, in the gas", "The ions of WX4, in the gas", "The ions of WHₙCl4, in the gas", "The ions of WH₄₋ₙClₙ, in the gas", "The ions of WFₙCl4, in the gas", "The ions of WF₄₋ₙClₙ, in the gas", "The ions of WClₙ, in the gas", "The ions of WCl₄₋ₙBrₙ, in the gas", "The ions of WCl₄₋ₙ(NH2)ₙ, in the gas", "The ions of WCl₄₋ₙ(OH)ₙ, in the gas"], "method": {"structure": "The lowest form found of the neutral, a triplet, from starts that the learned potential OrbMol-v2 proposed. It was relaxed in ωB97X-D3(BJ), in PySCF.", "cross_section": "The binary-encounter-Bethe (BEB) model of Kim and Rudd (Phys. Rev. A 50, 3954), a formula with no fitted constant, on the binding and kinetic energies of Hartree–Fock orbitals from PySCF 2.15.1. Those are in def2-TZVP. The level with the largest share (91%) of the orbital that ωB97X-D3(BJ)'s ion lacks is moved to ωB97M-V's vertical ionisation energy, as is any that lies above that, and the others keep Hartree–Fock's energies, which are often too deep. The rates depend strongly on those levels, so they're rougher than the peak. It's the total over all the ions that a collision gives, but leaves out excitation followed by autoionisation. Orbitals of like energies are listed together. Atoms beyond Ne have that basis uncontracted, and SBKJC core potentials, after Huo and Kim (Chem. Phys. Lett. 319, 576). Ionisation from those cores is left out.", "on_G₀W₀'s_levels": "The same sum, on ωB97X-D3(BJ)'s orbitals in that basis, with their binding energies from PySCF's G₀W₀ (density-fitted, by analytic continuation), and with no level moved. Each estimates a band of the photoelectron spectrum, without spin–orbit coupling, though beyond about 20 eV a real band often breaks up into satellites. Levels that DFT puts deeper than 40 eV only keep DFT's energies, and are marked so. A level's make-up is Löwdin's, in the free atoms' orbitals. Each spin has levels of its own, which only roughly stand for the ion's multiplets.", "dipole_and_polarisability": "ωB97M-V without its VV10 term, in PySCF, with all electrons in x2c-TZVPPall and diffuse functions. The polarisability is the electronic part alone, from the dipole in small static fields."}, "checks_against_measurements": ["On 1 measured peak cross section of a transition metal's compound, BEB on Hartree–Fock's levels is off by 0.30 Å² (2.0%), but that is too few to judge. BEB on G₀W₀'s levels is off by 9.7%.", "The rates, and the cross sections away from the peak, aren't checked.", "On 23 measured first photoelectron bands of transition metals' compounds (mostly closed shells), G₀W₀ is off by a mean of 0.25 eV (2.6%) and at most 0.7 eV, which passes the limit of 5% that was set beforehand. Their deeper levels aren't checked.", "On 16 measured polarisabilities (of hydrides, halides, three metallocenes and OsO4), ωB97M-V is off by a mean of 0.31 Å³ (3.6%), which passes the limit of 6% that was set beforehand, as do its trends. It had no case like this one, so this counts as unchecked."], "vertical_ionisation_energy_eV": {"ωB97M-V": 8.52, "PBE0-D3(BJ)": 8.37, "r²SCAN-D4": 8.2, "B2GP-PLYP-D3(BJ)": 8.2, "CCSD(T)": 8.32}, "Hartree–Fock_orbitals_[binding_eV,kinetic_eV,electrons]": [[10.6, 42.3, 2, "moved to the ionisation energy"], [12.9, 24.0, 3], [13.3, 24.1, 3], [14.0, 22.2, 6], [14.3, 21.9, 2], [15.2, 27.8, 6], [15.8, 23.1, 2], [16.4, 31.4, 2], [30.0, 16.2, 6], [30.4, 14.6, 2], [55.1, 50.1, 3], [58.6, 49.5, 3], [95.9, 37.0, 1], [98.3, 36.4, 1]], "BEB_cross_section_Å²": {"10 eV": 0.242, "12 eV": 0.566, "15 eV": 1.7, "20 eV": 5.68, "30 eV": 10.9, "50 eV": 15.2, "70 eV": 16.0, "100 eV": 15.5, "200 eV": 12.2, "500 eV": 7.08, "1000 eV": 4.27}, "its_peak": {"eV": 72, "Å²": 16.0}, "BEB_rate_coefficient_for_Maxwellian_electrons_m³_per_s": {"kT = 2 eV": {"value": 3.7e-16, "with_the_methods'_highest_and_lowest_ionisation_energies": [3.7e-16, 4.4e-16]}, "kT = 3 eV": {"value": 2.9e-15, "with_the_methods'_highest_and_lowest_ionisation_energies": [2.9e-15, 3.2e-15]}, "kT = 5 eV": {"value": 2e-14, "with_the_methods'_highest_and_lowest_ionisation_energies": [2e-14, 2.1e-14]}, "kT = 10 eV": {"value": 1.1e-13, "with_the_methods'_highest_and_lowest_ionisation_energies": [1.1e-13, 1.1e-13]}}, "on_G₀W₀'s_levels": {"G₀W₀_levels_[binding_eV,kinetic_eV,electrons,make-up]": [[8.5, 44.6, 2, "53% W 5d, 45% Cl 3p"], [12.0, 24.3, 3, "100% Cl 3p"], [12.3, 24.4, 3, "100% Cl 3p"], [12.9, 22.5, 6, "96% Cl 3p"], [13.3, 22.7, 2, "78% Cl 3p, 21% W 5d"], [14.0, 28.1, 8, "68% Cl 3p, 28% W 5d"], [14.6, 23.2, 2, "82% Cl 3p"], [25.1, 16.3, 6, "93% Cl 3s"], [25.5, 14.7, 2, "83% Cl 3s"], [50.3, 50.0, 3, "98% W 5p", "DFT's"], [51.7, 49.7, 3, "98% W 5p", "DFT's"], [86.8, 37.2, 2, "98% W 5s", "DFT's"]], "BEB_cross_section_Å²": {"10 eV": 0.249, "12 eV": 0.57, "15 eV": 2.73, "20 eV": 7.47, "30 eV": 13.4, "50 eV": 17.9, "70 eV": 18.6, "100 eV": 17.8, "200 eV": 13.7, "500 eV": 7.9, "1000 eV": 4.74}, "its_peak": {"eV": 68, "Å²": 18.6}, "BEB_rate_coefficient_for_Maxwellian_electrons_m³_per_s": {"kT = 2 eV": 4.8e-16, "kT = 3 eV": 3.9e-15, "kT = 5 eV": 2.6e-14, "kT = 10 eV": 1.3e-13}, "agreement": "Its first level, at 8.45 eV, is within 1% of ωB97M-V's vertical ionisation energy without its spin–orbit shift. Its peak is 16% above that on Hartree–Fock's levels, and its rate at kT = 3 eV is 33% above theirs."}, "in_ωB97M-V": {"dipole_moment_D": 0.0, "mean_polarisability_Å³": 15.3}, "atoms_in_ωB97X-D3(BJ)_Å": "W 0.000 0.000 0.000; Cl 0.535 -2.176 0.119; Cl 0.093 0.675 -2.138; Cl 1.451 1.196 1.225; Cl -2.077 0.304 0.793", "run_times": ["ωB97X-D3(BJ) relaxations of a neutral species, with its vibrations, and its single points in four functionals and with spin–orbit coupling, and its ions at that structure, its Hartree–Fock orbitals and its dipole in small fields, in PySCF (5 atoms): 1,146 s on 8 vCPUs (AMD EPYC).", "ωB97X-D3(BJ) single points of a neutral and its cation, with the neutral's Hartree–Fock orbitals and G0W0 levels, in PySCF (5 atoms): 72 s on 4 vCPUs (AMD EPYC)."]}